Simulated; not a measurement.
{"formula": "ZnAl10O16", "space_group": "R3m", "property": "point defect", "of": {"defect": "Ho on Zn's site"}, "method": {"name": "r²SCAN supercell at one k-point, searched from several starting structures in PBEsol, corrected for its size, and set against HSE06's band edges, with the 4f electrons of Ho held in the core, as many as Ho³⁺ has", "program": "VASP 6.6.1, with our DFT code for the band edges and the permittivity, and pydefect 0.10.1 for the correction", "known_error": "This sort of defect wasn't checked systematically, but donors' levels deeper than 0.1 eV were 0.4 eV from measured ones on average, and anion vacancies' 0.6 eV; any level at which the 4f shell of Ho gains or loses an electron is missing, and so is any charge that needs one; formation energies were 0.5 eV off for Schottky and Frenkel pairs, nearly all in halides, and a like calculation of neutral oxygen vacancies was 0.8 eV off."}, "notes": ["Charges from +1 to −1 were calculated, in a supercell of 81 atoms whose images lie 9.6 Å apart. There, at one mean-value k-point, away from Γ, VASP relaxed eleven defect structures with PBEsol, and then, with r²SCAN, the best at each charge that the defect held. A relaxation stops, often at its first step in the second functional, once it is predicted to gain under 4 meV more in the first or 8 meV in the second, and that gain is counted. One that runs out of steps may have up to 50 meV left. The size correction (after Kumagai and Oba) uses a static permittivity of 8.4 to 8.6 by axis.", "But for a few atoms, the crystal's cell is nearly 2 copies of a smaller one. The smaller cell's bands and phonon branches are folded into this one's zone, so a gap may be direct, or a state or mode lie at Γ, only by that folding.", "The remaining notes are on the crystal's structure and ground state.", "The gap in r²SCAN is typically 20 to 30% too narrow, by our tests."], "caution": "Some of these results are doubtful; see the notes after them.", "values": {"host_band_gap_eV": 6.41, "stable_charges": [1, 0], "further_charges_may_be_stable": true, "transition_levels": [{"charges": "+1/0", "above_valence_band_eV": null, "below_conduction_band_eV": null}], "formation_energy_with_fermi_level_at_valence_band_top_eV": {"+1": -1.88, "0": null}, "formation_energy_with_fermi_level_in_mid_gap_eV": 1.33, "growth_for_these_energies": {"favours_the_defect": "most", "chemical_potentials_from_elements_at_0_K_eV": {"Ho": -4.67, "Zn": 0.0}, "in_equilibrium_with": ["the phases into which the crystal would decompose, in its place", "elemental Zn", "solid Al₂O₃ from the Materials Project", "solid ZnAl₂O₄ from the Materials Project", "solid Ho₃Al₅O₁₂ from the Materials Project"]}, "unpaired_electrons_outside_4f_shells": {"+1": 0, "0": 1}}, "structure": {"cell": {"a": 5.656, "c": 27.116}, "sites": [["Zn", "3a", 0, 0, 0.0002], ["Al", "3a", 0, 0, 0.1185], ["Al", "3a", 0, 0, 0.3118], ["Al", "3a", 0, 0, 0.5001], ["Al", "3a", 0, 0, 0.6213], ["Al", "9b", 0.1615, 0.8385, 0.8895], ["Al", "9b", 0.1686, 0.8314, 0.3968], ["O", "3a", 0, 0, 0.1874], ["O", "3a", 0, 0, 0.4344], ["O", "3a", 0, 0, 0.6878], ["O", "3a", 0, 0, 0.9273], ["O", "9b", 0.1542, 0.8458, 0.2676], ["O", "9b", 0.165, 0.835, 0.7629], ["O", "9b", 0.166, 0.834, 0.5237], ["O", "9b", 0.1875, 0.8125, 0.0217]], "relaxed_in": "r²SCAN", "starting_structure": "a calculated one from the Materials Project"}, "ground_state": {"method": "r²SCAN", "program": "our DFT code", "energy_above_hull_meV_per_atom": 29, "magnetic_order": "none"}, "notes_on_the_results": {"notes": ["Aligned by the mean electrostatic potential, HSE06's valence-band top lies 0.93 eV below r²SCAN's, and its conduction-band bottom 0.15 eV above r²SCAN's, whose gap is 5.33 eV with the supercell's settings. Unless it is said below, a deep level stays put while those edges move, so its depth changes by that edge's shift.", "It isn't known whether the defect can turn negative.", "At a charge of +1, it has 4 O at 2.03 to 2.17 Å, where Zn had 4 O at 1.93 to 1.98 Å. At a charge of 0 the defect has the localised electron. 38% of its orbital is on one Ho, with 18% on one Al and 26% in all on three O nearby. The Ho's 7 bonds to O, of 2.03 to 2.80 Å, change by between −0.03 and +0.15 Å.", "These energies put the crystal 29 meV per atom above its competing phases of other formulas, which is within the functional's error, so it is taken as level with them, which narrows the chemical potentials' range or fixes them.", "The following capture's numbers are only for information, and aren't settled, since the energy of one of its two charges isn't. At a charge of 0 the defect can capture a hole from the valence-band top, which frees 5.92 eV. The atoms then move, by 2.8 amu^½ Å in mass-weighted distance, and give 1.95 eV to phonons, so the emission peaks at 3.97 eV. Of that relaxation, 0.46 eV is the correction for the cell's size, mostly for the ions' polarisation beyond it. The motion and its forces are only those within the cell. By the forces that set off that motion, the phonons' mean energy is 71 meV, and so the Huang–Rhys factor is 27. That makes the band 0.88 eV wide at half its height in the cold, and 0.94 eV at 300 K. The two states' parabolas cross 2.0 eV up, which is the classical barrier to capture without light. Any error in HSE06's gap passes into these energies.", "The 4f electrons of Ho are held in the core, so any band edge, level or trapping that they would bring is left out. At a charge of −1 the extra electrons spread widely from each of the search's usual starting structures that settled in PBEsol, whose conduction band lies too low. So four distorted starting structures were relaxed again at a k-point where that band lies 0.78 eV higher. The lowest structure that kept those electrons localised was relaxed in r²SCAN at the usual k-point, and kept them there too.", "At a charge of 0 the electron is loosely trapped. In our tests such ones came out up to 1.1 eV deeper than in HSE06, so that charge's energy and levels aren't settled.", "These numbers aren't settled, and are only for information. With the Fermi level at the valence-band top, the formation energy came out at 4.05 eV at a charge of 0. A localised carrier's energy is from an orbital of the distorted cell without it, and moves with its band edge from r²SCAN to HSE06. Counted from the valence-band top, the runs put the level (+1/0) at 5.92 eV.", "With the Fermi level at the valence-band top, the formation energy is 11.58 eV at a charge of −1. By these runs that charge is never stable, and in a larger cell the defect may not keep it.", "O₂ is taken as no richer than at 1000 K and 1 bar, and all else is at 0 K. With the Fermi level less than 1.88 eV above the valence-band top its energy is below zero, so it would form until it had pushed the Fermi level back.", "Only the nearest neighbours are listed, so longer bonds may be left out. HSE06 often makes so wide a gap too narrow, by a few tenths of an eV or, in the widest, by over 2 eV, so levels may lie further from one edge or both than is given, and one just inside the true gap may be missed. The edges' error also passes into the formation energies of charged states, and of those with a shallow or localised carrier."]}, "run_times": {"this_property": ["Our DFT code, r²SCAN single point (27 atoms, 32 k-points): 10 s on 4 vCPUs (Intel Xeon Platinum 8488C).", "Our DFT code, HSE06 single point with band energies (27 atoms, 25 k-points, bands at 1 k-point): 41 s on 16 vCPUs (AMD EPYC).", "Our DFT code, r²SCAN single point with band energies (27 atoms, 108 k-points, bands at 4 k-points): 18 s on 4 vCPUs (AMD EPYC).", "Our DFT code, r²SCAN DFPT Γ-point phonons, permittivity and Born charges with their ground state (27 atoms, 32 k-points, further k-points of its own for the field's response): 43 s on 16 vCPUs (AMD EPYC).", "pydefect, finite-size charge corrections, 17 runs: 2 to 3 s each on 4 vCPUs (AMD EPYC), summing to 37 s.", "Its runs, timed or not, include those on the perfect crystal, and any on an element, but not those behind its hull of competing phases."]}}